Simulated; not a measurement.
{"film": "amorphous In–Sn oxide (In:Sn = 5:1)", "defect": "one added H", "series": "Added H atoms in amorphous In–Sn oxide (In:Sn = 5:1), from site to site", "method": "Plane-wave PAW DFT in our DFT code, at the one k-point (¼, ¼, ¼) and at the film's own fixed lattice. r²SCAN found the structures, with the middle of a smooth cutoff at 330 eV in the searches and then at 540 eV. HSE06, DD-PBE0 and HISS are single points at those structures, at 510 eV. DD-PBE0 has 1/ε∞ = 0.242 of exact exchange, by the film's calculated ε∞, and HISS is a double range-separated hybrid. An even number of electrons was relaxed without spin, and then tested for a lower magnetic state in r²SCAN, but in the hybrids only at saddles with a narrow gap. \"HSE06, relaxed\" is no single point, but has each structure converged again in HSE06. At each charge DFT relaxed starting structures about the site, and for a full shell that stayed there a learned potential proposed more. The lowest form at the site was taken, which needn't be the lowest in the cell. Where hops were searched, it then settled, step by step, into any lower minimum that it reaches with its electrons kept, either over less than 0.2 eV or, if that minimum is no hop away, by a way no higher than its lowest hop. Values are for the settled form unless they say otherwise. H was searched throughout one sphere, of radius 3.5 Å about an O, so its forms lie at different places. At +1 it's a hydroxyl. At −1 it was searched as H⁻ on metal, and separately as a hydroxyl beside two electrons that metals trap within 4.2 Å of the H, and a level takes the lower of those in each method unless it says otherwise. That second search mostly began by drawing two metals together as the O between them made way, or by making room for a lone pair on any Sn, Sb or Ge. It had no learned potential, hops or settling, so how fast its form arises is unknown, and charge 0 wasn't started from it. A hop moves an O or H by over 1.5 Å to another site, or changes what an H is bonded to. It keeps any trapped electrons at every minimum and saddle on its way, and in r²SCAN has a barrier back of at least 0.15 eV. Its barrier is r²SCAN's highest saddle over the start, with no zero-point energy or correction for images. Where it has several, those within 0.1 eV of that one were tested too, and some lower ones, as where its prefactor is large. Its rate adds the waiting time over any of them that lengthens the wait by a quarter or more in some method. An untested one may still be the slowest. A rate is along that one way, and counts no time in any minimum but the start. A hop's end may fall further. A single hop may be undone, so these aren't the activation energies of diffusion. Climbing-image nudged elastic bands (NEBs) ran towards the likeliest neighbouring minima. A saddle was sought at each hump, and any that converged was relaxed down both sides, until saddles, or NEBs with no hump, joined the two ends, or a few rounds had run. The lowest hops found are given, with each sort of end in turn. Rates are from harmonic transition-state theory with quantum modes and no thermal expansion, times Skodje and Truhlar's tunnelling factor for a parabolic barrier. A prefactor is one saddle's rate divided by exp(−barrier/kT), so it includes the zero-point energy, which the barrier leaves out. Every method's rate has r²SCAN's prefactor, in which any other mode within 15 cm⁻¹ of zero counts as 15. The modes are the whole cell's, at the lower cutoff. Structures and charges are r²SCAN's. A metal counts as bonded to O and to H within 2.65 and 2.45 Å for In and 2.6 and 2.35 Å for Sn. A bond to O is broken or made if it passes that by 0.15 Å on both sides. Coordinates are in Å from the O, the vacant site, the H or the middle of two H.", "film's_making": "The film is modelled by 6 cubic and periodic cells of 155 atoms, with no surface and no hydrogen of their own. They're fully oxidised (In at +3, Sn at +4), so no cation dopes them, and they have no carriers. A learned potential cooled each from a melt, at 30 K/ps from 1,900 to 700 K, at no pressure. Its cations began mixed at random, and cells so small can't show whether they would separate. 3 more of this film's cells were dropped for beginning to crystallise. r²SCAN relaxed the cells to zero pressure, though a cube keeps a shear stress, mostly of 1 to 2 GPa, and aged them: it put a vacancy (neutral, and +2) or a proton at each O, or a hydride beside each metal atom, relaxed, undid that and relaxed again, and kept forms that were over 0.04 eV lower with no O–O or metal–metal bond. A wider search can still find lower ones. A sputtered or ALD film isn't made so, and its structure may differ.", "known_errors": "A random sample of defects was repeated, across some tens of amorphous oxides of In or Sn with various other cations. At the same structures, 55 r²SCAN barriers differed in VASP by 0.04 eV (root mean square; 5% of their mean). Against the RPA at the same structures, 227 barriers differed by 14% of their mean in r²SCAN, 8% in HSE06, 7% in DD-PBE0 and 18% in HISS (root mean squares). On average r²SCAN's were 7% lower, and HISS's 7% higher. The following tests are of the same methods in amorphous In–Ga–Zn oxides, and not in this film. At 34 sites r²SCAN's search was repeated with twice the effort and another seed. Of their 50 lowest barriers, 37 stayed within 0.05 eV. The rest moved by a median of 24%, and three several-fold, mostly as the defect began in another form. At the full cutoff and with opposite finite differences, 12 hops' r²SCAN prefactors moved by 0.08 of a decade (root mean square; 20%), but the harmonic approximation itself wasn't tested. Converged again in cells eight times as large, in r²SCAN at the lower cutoff, 61 barriers moved by 0.10 eV (root mean square; 12% of their mean), and most where the defect rearranges the film widely. Nine more had saddles whose filled level lay over r²SCAN's conduction edge or within 0.3 eV of it, and at least four of those ionised. Even with their electrons kept at the defect, the nine fell by 25% on average (17% in HSE06 at those structures), and two by over 75%. ", "lab_check": "Nothing that this method gives for defects in this film has been checked against measurements. Against six measured amorphous oxides with Sn or Mg, HSE06's gaps were on average 31% too narrow, and HISS's and DD-PBE0's 12 and 15% off (root mean squares). What follows is of the same method in oxides of In, Ga and Zn alone. We found no measurement of single hops in a film, or of H⁻'s, so only H⁺'s long-range diffusion was tested. For H⁺ in crystalline In₂O₃, HSE06's diffusivity at 450 °C was 6 times the measured one, within our bar of 30 times, but its activation energy was 44% (0.21 eV) too high, which misses our bar of 25%. In amorphous InGaZnO₄, HSE06's diffusivity (a geometric mean of eight cells) was off from four measured ones by a factor of 12 (from the logarithms' root mean square), within the bar of 30, being about 12 times too low at 100 °C and 19 times too high at 400. Its activation energy was 54% (0.44 eV) over the slope through those four, which misses the bar of 25%, and the other methods' were 46 to 68% over. The search was widened after the first comparison, in which HSE06 had a factor of 14 and 61%. The four are from one study, by way of a later paper's figure, of films rich in H whose ratio we took to be 1:1:1, and don't lie on one line: deuterium's slope up to 200 °C is 0.89 eV, and H's from 300 °C is 1.29. In crystalline ZnO, where we set no bar as measured slopes disagree, HSE06's diffusivity at 300 °C was about 85 times two measured ones, which traps may lower. Models of films' anneals and transistors' drift that were built on like calculations have missed their tests against measurements.", "cell": {"atoms": "In50 Sn10 O95", "side_Å": 12.59, "film's_density_g/cm³": 6.92}, "site": "cell 2, site 140, an O that was chosen at random, apart from its cell's others", "charges": [{"charge": "+1", "start": {"hydrogen_is": "a hydroxyl", "hydrogen": [{"nearest_O_Å": 1.028, "next_O_Å": 1.52, "between_those_O_Å": 2.53, "nearest_O's_metals": "In at 2.18 Å (5 O), In at 2.22 Å (5 O), In at 2.32 Å (6 O)", "Bader_charge_e": 0.63}]}, "search": "33 relaxations at neighbouring places, 78 NEBs and 103 saddles", "hops": [{"hop": "the proton moves to another O", "saddles_on_the_way": 2, "H_moves_Å": [1.64], "film's_change": {"furthest_move": "O by 0.91 Å", "move_over_0.5_Å": "4 O and 3 In", "bonds_broken": "3 In–O", "bonds_made": "4 In–O"}, "saddle": {"its_unstable_mode_moves_most": "H", "hydrogen": [{"nearest_O_Å": 1.204, "next_O_Å": 1.26, "between_those_O_Å": 2.45, "nearest_O's_metals": "In at 2.16 Å (5 O), In at 2.20 Å (6 O), In at 2.21 Å (5 O)", "Bader_charge_e": 0.61}], "atoms_within_3.5_Å_of_the_moving_H_xyz": "H 0.00 0.00 0.00; O -1.17 0.13 0.27; O 1.14 -0.27 -0.46; In -1.44 0.79 -1.77; O 0.52 1.62 1.78; In 2.18 0.43 1.48; O 0.12 2.16 -1.64; In -1.57 -1.69 1.44; In 1.36 -2.45 -0.47; In 2.01 1.10 -1.91; O -0.96 -2.87 -0.30; O 1.98 -1.82 1.54; In -2.29 1.48 1.61; In 0.55 3.14 0.39; O -2.31 -0.98 -2.34; O 2.54 2.38 -0.22", "imaginary_wavenumber_cm⁻¹": 945}, "end": {"hydrogen_is": "a hydroxyl", "hydrogen": [{"nearest_O_Å": 0.995, "next_O_Å": 1.76, "between_those_O_Å": 2.75, "nearest_O's_metals": "In at 2.19 Å (6 O), In at 2.23 Å (6 O), In at 2.44 Å (7 O)", "Bader_charge_e": 0.61}]}, "end_over_the_start_eV": {"r²SCAN": 0.26, "HSE06": 0.29, "DD-PBE0": 0.28, "HISS": 0.28, "HSE06, relaxed": 0.29}, "barrier_eV": {"r²SCAN": 0.46, "HSE06": 0.53, "DD-PBE0": 0.53, "HISS": 0.6, "HSE06, relaxed": 0.53}, "barrier's_range_across_methods": {"eV": 0.13, "percent_of_their_mean": 25}, "zero-point_change_eV": -0.13, "rates": {"100 °C": {"prefactor_THz": 790.0, "log10_of_the_rate_per_second": {"r²SCAN": 8.6, "HSE06": 7.7, "DD-PBE0": 7.8, "HISS": 6.8, "HSE06, relaxed": 7.7}, "range_in_decades": 1.8, "H's_rate_over_D's": 3.4}, "250 °C": {"prefactor_THz": 270.0, "log10_of_the_rate_per_second": {"r²SCAN": 9.9, "HSE06": 9.3, "DD-PBE0": 9.3, "HISS": 8.7, "HSE06, relaxed": 9.3}, "range_in_decades": 1.3, "H's_rate_over_D's": 2.4}, "400 °C": {"prefactor_THz": 160.0, "log10_of_the_rate_per_second": {"r²SCAN": 10.7, "HSE06": 10.2, "DD-PBE0": 10.2, "HISS": 9.7, "HSE06, relaxed": 10.2}, "range_in_decades": 1.0, "H's_rate_over_D's": 2.0}}}, {"hop": "the proton moves to another O", "saddles_on_the_way": 1, "H_moves_Å": [2.52], "film's_change": {"furthest_move": "O by 0.73 Å", "move_over_0.5_Å": "3 O and 1 In", "bonds_broken": "2 In–O", "bonds_made": "4 In–O"}, "saddle": {"its_unstable_mode_moves_most": "H", "hydrogen": [{"nearest_O_Å": 1.223, "next_O_Å": 1.26, "between_those_O_Å": 2.41, "nearest_O's_metals": "In at 2.08 Å (6 O), In at 2.15 Å (6 O), In at 2.18 Å (6 O)", "Bader_charge_e": 0.6}], "atoms_within_3.5_Å_of_the_moving_H_xyz": "H 0.00 0.00 0.00; O 0.59 1.00 -0.40; O -0.56 -0.66 0.92; In 0.17 1.22 1.73; O -1.58 -0.17 -1.76; In 2.48 0.15 -0.63; O 2.09 0.10 1.69; In -1.60 -2.07 -0.82; In -2.60 1.00 -0.40; O -1.69 2.18 1.11; O 2.01 -2.11 -0.59; In 0.45 2.67 -1.74; O 1.84 -0.43 -2.63; O -3.09 -0.96 0.30; In -0.43 -2.11 2.49; O -0.69 -3.36 0.59", "imaginary_wavenumber_cm⁻¹": 1257}, "end": {"hydrogen_is": "a hydroxyl", "hydrogen": [{"nearest_O_Å": 0.974, "next_O_Å": 2.18, "between_those_O_Å": 3.14, "nearest_O's_metals": "In at 2.12 Å (6 O), In at 2.20 Å (6 O), In at 2.62 Å (6 O)", "Bader_charge_e": 0.58}]}, "end_over_the_start_eV": {"r²SCAN": 0.29, "HSE06": 0.17, "DD-PBE0": 0.18, "HISS": 0.03, "HSE06, relaxed": 0.2}, "barrier_eV": {"r²SCAN": 1.06, "HSE06": 1.03, "DD-PBE0": 1.04, "HISS": 1.03, "HSE06, relaxed": 1.06}, "barrier's_range_across_methods": {"eV": 0.03, "percent_of_their_mean": 3}, "zero-point_change_eV": -0.1, "rates": {"100 °C": {"prefactor_THz": 260.0, "log10_of_the_rate_per_second": {"r²SCAN": 0.1, "HSE06": 0.5, "DD-PBE0": 0.4, "HISS": 0.5, "HSE06, relaxed": 0.1}, "range_in_decades": 0.4, "H's_rate_over_D's": 5.9}, "250 °C": {"prefactor_THz": 62.0, "log10_of_the_rate_per_second": {"r²SCAN": 3.6, "HSE06": 3.9, "DD-PBE0": 3.8, "HISS": 3.9, "HSE06, relaxed": 3.6}, "range_in_decades": 0.3, "H's_rate_over_D's": 2.9}, "400 °C": {"prefactor_THz": 34.0, "log10_of_the_rate_per_second": {"r²SCAN": 5.6, "HSE06": 5.8, "DD-PBE0": 5.8, "HISS": 5.8, "HSE06, relaxed": 5.6}, "range_in_decades": 0.2, "H's_rate_over_D's": 2.2}}}, {"hop": "the proton moves to another O", "saddles_on_the_way": 2, "H_moves_Å": [2.65], "film's_change": {"furthest_move": "O by 0.82 Å", "move_over_0.5_Å": "3 O and 2 In", "bonds_broken": "3 In–O", "bonds_made": "2 In–O"}, "saddle": {"its_unstable_mode_moves_most": "H", "hydrogen": [{"nearest_O_Å": 1.147, "next_O_Å": 1.31, "between_those_O_Å": 2.43, "nearest_O's_metals": "In at 2.11 Å (5 O), In at 2.15 Å (5 O), In at 2.35 Å (6 O)", "Bader_charge_e": 0.6}], "atoms_within_3.5_Å_of_the_moving_H_xyz": "H 0.00 0.00 0.00; O -0.40 1.00 0.39; O 0.31 -1.27 -0.10; In -0.57 -0.80 1.88; In -0.39 1.75 -1.59; O -1.31 -0.05 -2.17; O 2.61 0.71 -0.35; In 2.48 -1.37 -0.30; In -0.13 -1.88 -2.19; In -1.36 2.35 1.77; O -2.13 0.51 2.48; O -2.20 -2.19 1.49; O 1.49 2.47 1.93", "imaginary_wavenumber_cm⁻¹": 678}, "end": {"hydrogen_is": "a hydroxyl", "hydrogen": [{"nearest_O_Å": 0.98, "next_O_Å": 1.85, "between_those_O_Å": 2.71, "nearest_O's_metals": "In at 2.24 Å (6 O), In at 2.24 Å (6 O), In at 2.36 Å (6 O)", "Bader_charge_e": 0.58}]}, "end_over_the_start_eV": {"r²SCAN": 0.84, "HSE06": 0.77, "DD-PBE0": 0.78, "HISS": 0.69, "HSE06, relaxed": 0.77}, "barrier_eV": {"r²SCAN": 1.27, "HSE06": 1.23, "DD-PBE0": 1.24, "HISS": 1.19, "HSE06, relaxed": 1.23}, "barrier's_range_across_methods": {"eV": 0.08, "percent_of_their_mean": 6}, "zero-point_change_eV": -0.1, "rates": {"100 °C": {"prefactor_THz": 240.0, "log10_of_the_rate_per_second": {"r²SCAN": -2.7, "HSE06": -2.2, "DD-PBE0": -2.3, "HISS": -1.7, "HSE06, relaxed": -2.2}, "range_in_decades": 1.1, "H's_rate_over_D's": 3.2}, "250 °C": {"prefactor_THz": 97.0, "log10_of_the_rate_per_second": {"r²SCAN": 1.8, "HSE06": 2.2, "DD-PBE0": 2.1, "HISS": 2.5, "HSE06, relaxed": 2.1}, "range_in_decades": 0.7, "H's_rate_over_D's": 2.3}, "400 °C": {"prefactor_THz": 63.0, "log10_of_the_rate_per_second": {"r²SCAN": 4.3, "HSE06": 4.6, "DD-PBE0": 4.5, "HISS": 4.9, "HSE06, relaxed": 4.6}, "range_in_decades": 0.6, "H's_rate_over_D's": 1.9}}}], "notes": ["It also shifts to and from a neighbouring place, over less than 0.2 eV and with too low a barrier back to count as a hop."]}, {"charge": "−1", "start": {"hydrogen_is": "H on metal", "hydrogen": [{"nearest_O_Å": 2.479, "its_metals": "In at 1.77 Å (5 O), In at 1.85 Å (5 O)", "Bader_charge_e": -0.4}]}, "search": "43 relaxations at neighbouring places, 14 NEBs and 20 saddles", "ionising": "It can give electrons to the conduction band, as it becomes a hydroxyl. In r²SCAN the lowest such way found has its top 0.73 eV over the start. That is only an upper bound, and has no rate, since the band lies well over its true edge at this k-point.", "hops": [{"hop": "H moves among the metals, but ends on the same ones", "saddles_on_the_way": 1, "H_moves_Å": [2.04], "film's_change": {"furthest_move": "O by 0.99 Å", "move_over_0.5_Å": "5 O", "bonds_broken": "4 In–O", "bonds_made": "3 In–O"}, "saddle": {"its_unstable_mode_moves_most": "H", "hydrogen": [{"nearest_O_Å": 2.395, "its_metals": "In at 1.70 Å (5 O), In at 1.77 Å (5 O)", "Bader_charge_e": -0.41}], "atoms_within_3.5_Å_of_the_moving_H_xyz": "H 0.00 0.00 0.00; In 1.65 -0.39 0.10; In -1.68 0.48 0.29; O -1.15 0.99 -1.85; O -1.15 -0.44 2.07; O 1.72 0.93 -1.61; O 1.28 -1.75 -1.72; O 1.00 -2.42 0.97; In 0.34 -0.23 -2.93; O -2.72 -1.05 -0.74; O 1.02 2.73 1.20; O 2.64 0.61 1.77; O -2.15 2.48 0.28; In -0.43 -2.34 2.55"}, "end": {"hydrogen_is": "H on metal", "hydrogen": [{"nearest_O_Å": 2.321, "its_metals": "In at 1.91 Å (5 O), In at 2.02 Å (6 O)", "Bader_charge_e": -0.45}]}, "end_over_the_start_eV": {"r²SCAN": 0.13, "HSE06": 0.34, "DD-PBE0": 0.33, "HISS": 0.61, "HSE06, relaxed": 0.32}, "barrier_eV": {"r²SCAN": 0.36, "HSE06": 0.46, "DD-PBE0": 0.46, "HISS": 0.56, "HSE06, relaxed": 0.4}, "barrier's_range_across_methods": {"eV": 0.2, "percent_of_their_mean": 45}, "notes": ["At the end, in r²SCAN, the highest filled level lies over the conduction edge or within 0.3 eV of it, so in a larger cell the band may take its electrons.", "In HISS there is little or no barrier back, so the end wouldn't last.", "It has no rates, as the start or the saddle has another imaginary mode, or the saddle none."]}, {"hop": "H moves among the metals", "saddles_on_the_way": 1, "H_moves_Å": [1.79], "film's_change": {"furthest_move": "O by 1.04 Å", "move_over_0.5_Å": "9 O and 1 In", "bonds_broken": "3 In–O", "bonds_made": "4 In–O and 1 Sn–O"}, "saddle": {"its_unstable_mode_moves_most": "H", "hydrogen": [{"nearest_O_Å": 2.218, "its_metals": "In at 1.84 Å (5 O), In at 2.20 Å (6 O)", "Bader_charge_e": -0.4}], "atoms_within_3.5_Å_of_the_moving_H_xyz": "H 0.00 0.00 0.00; In -1.63 -0.77 -0.34; In 1.34 -1.74 -0.16; O 1.20 1.71 0.73; O -0.64 -1.86 1.21; O 1.48 -0.50 -1.84; In -0.76 2.34 0.29; O -2.27 1.26 -0.48; O -1.18 -0.42 -2.43; In 2.00 1.48 -1.20; O 2.53 -0.69 1.32; O 0.10 2.67 -1.67; In -0.58 -0.68 3.07; O -1.90 1.01 2.73", "imaginary_wavenumber_cm⁻¹": 138}, "end": {"hydrogen_is": "H on metal", "hydrogen": [{"nearest_O_Å": 2.363, "its_metals": "In at 1.85 Å (5 O), In at 1.88 Å (5 O)", "Bader_charge_e": -0.42}]}, "end_over_the_start_eV": {"r²SCAN": 0.21, "HSE06": 0.57, "DD-PBE0": 0.55, "HISS": 0.98, "HSE06, relaxed": 0.55}, "barrier_eV": {"r²SCAN": 0.59, "HSE06": 0.88, "DD-PBE0": 0.86, "HISS": 1.24, "HSE06, relaxed": 0.87}, "barrier's_range_across_methods": {"eV": 0.65, "percent_of_their_mean": 73}, "zero-point_change_eV": -0.12, "rates": {"100 °C": {"prefactor_THz": 230.0, "log10_of_the_rate_per_second": {"HSE06": 2.5, "DD-PBE0": 2.8, "HISS": -2.4, "HSE06, relaxed": 2.7}, "range_in_decades": 5.2, "H's_rate_over_D's": 1.4}, "250 °C": {"prefactor_THz": 130.0, "log10_of_the_rate_per_second": {"HSE06": 5.7, "DD-PBE0": 5.8, "HISS": 2.1, "HSE06, relaxed": 5.8}, "range_in_decades": 3.7, "H's_rate_over_D's": 1.2}, "400 °C": {"prefactor_THz": 97.0, "log10_of_the_rate_per_second": {"HSE06": 7.4, "DD-PBE0": 7.6, "HISS": 4.7, "HSE06, relaxed": 7.5}, "range_in_decades": 2.9, "H's_rate_over_D's": 1.2}}, "notes": ["At the saddle, in r²SCAN, the highest filled level lies over the conduction edge or within 0.3 eV of it, so in a larger cell the band may take its electrons."]}]}], "note_on_the_runs": "A run of rough relaxations has up to four, with the time of all and the steps of the longest.", "run_times": ["rough r²SCAN relaxations of a search, in our DFT code, 21 runs (156 atoms): 293 to 2,092 s each on 4 vCPUs (AMD EPYC, AMD EPYC 9755, Intel Xeon).", "rough r²SCAN bands, with their saddles and descents, in our DFT code, 92 runs (156 atoms): 163 to 8,513 s each on 4 vCPUs (AMD EPYC, AMD EPYC 9755, Intel Xeon).", "r²SCAN saddle search and single point, in our DFT code, 6 runs (156 atoms): 178 to 503 s each on 8 vCPUs (AMD EPYC).", "single points in HSE06, DD-PBE0, HISS, with the search for lower states, in our DFT code, 10 runs (156 atoms): 38 to 90 s each on one H100.", "HSE06 saddle search and single point, in our DFT code, 5 runs (156 atoms): 30 to 52 s each on one H100.", "r²SCAN relaxation and single point, in our DFT code, 5 runs (156 atoms): 124 to 247 s each on 8 vCPUs (AMD EPYC, Intel Xeon).", "HSE06 relaxation and single point, in our DFT code, 5 runs (156 atoms): 21 to 29 s each on one H100.", "the whole cell's rough r²SCAN force constants, by finite differences, in our DFT code, 7 runs (156 atoms): 154 to 200 s each on one H100."]}